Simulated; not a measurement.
{"formula": "La5GeS5", "space_group": "C2/m", "property": "electric field gradients and quadrupole couplings", "method": {"name": "r²SCAN+rVV10", "program": "dft", "known_error": "In our tests on 74 crystals, 83 quadrupole couplings of various elements lay typically 10% from the measured ones, and within 25% four times in five, though small ones can be far off."}, "notes": ["The gradients are for atoms at rest. Vzz is the tensor's principal value of largest size. A coupling is the size of eQVzz/h, for the isotope's tabulated quadrupole moment Q (Stone, IAEA, INDC(NDS)-0833, 2021). A site's number counts its element's sites in the structure's order."], "caution": "Some of these results are doubtful; see the notes after them.", "structure": {"cell": {"a": 13.336, "b": 5.916, "c": 8.45, "beta": 108.44}, "sites": [["La", "2a", 0, 0, 0], ["La", "4i", 0.3342, 0, 0.6623], ["La", "4i", 0.3391, 0, 0.1769], ["Ge", "2b", 0, 0.5, 0], ["S", "2d", 0, 0.5, 0.5], ["S", "4i", 0.1715, 0, 0.3303], ["S", "4i", 0.1752, 0, 0.8463]], "relaxed_in": "r²SCAN+rVV10", "starting_structure": "a calculated one from the Alexandria database"}, "values": {"sites": {"La1": {"Vzz_1e21_V_per_m2": -12.1, "asymmetry": 0.22, "Vzz_axis": "along b (towards a neighbouring Ge)", "isotope": "139La", "quadrupole_coupling_size_MHz": 60.3, "highest_NQR_line_MHz": 12.9}, "La2": {"Vzz_1e21_V_per_m2": -5.18, "asymmetry": 0.05, "Vzz_axis": "along its bonds to Ge and S", "isotope": "139La", "quadrupole_coupling_size_MHz": 25.8, "highest_NQR_line_MHz": 5.53}, "La3": {"Vzz_1e21_V_per_m2": 6.26, "asymmetry": 0.93, "Vzz_axis": "along b (towards a neighbouring S)", "isotope": "139La", "quadrupole_coupling_size_MHz": 31.2, "highest_NQR_line_MHz": 6.07}, "Ge": {"Vzz_1e21_V_per_m2": 2.01, "asymmetry": 0.44, "isotope": "73Ge", "quadrupole_coupling_size_MHz": 9.55, "highest_NQR_line_MHz": 1.57}, "S1": {"Vzz_1e21_V_per_m2": 1.14, "asymmetry": 0.02, "isotope": "33S", "quadrupole_coupling_size_MHz": 1.91, "highest_NQR_line_MHz": 0.957}, "S2": {"Vzz_1e21_V_per_m2": -0.99, "asymmetry": 0.27, "isotope": "33S", "quadrupole_coupling_size_MHz": 1.66, "highest_NQR_line_MHz": 0.841}, "S3": {"Vzz_1e21_V_per_m2": -1.15, "asymmetry": 0.39, "isotope": "33S", "quadrupole_coupling_size_MHz": 1.93, "highest_NQR_line_MHz": 0.987}}}, "ground_state": {"method": "r²SCAN+rVV10", "program": "dft", "energy_above_hull_meV_per_atom": 80, "magnetic_order": "none"}, "notes_on_the_results": {"notes": ["At Ge, S1, S2 and S3, a coarser mesh of k-points may change the gradient by up to a quarter, or by 0.04 × 10²¹ V/m² where it is small.", "Where the asymmetry is near 1, Vzz's sign and axis say little."]}, "run_times": {"this_property": ["r²SCAN+rVV10 single point with electric field gradients, 2 runs (11 atoms): 14 s (288 k-points) and 22 s (648 k-points) on 16 vCPUs."]}}